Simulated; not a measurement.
{"defect": "a vacancy of O", "passivant": "F", "place": "0.4 Å into the amorphous Al₂O₃ from interface 2, amorphous InGaZn₄O₇ over amorphous Al₂O₃", "stack": "amorphous Al₂O₃ on amorphous InGaZn₄O₇", "series": ["the passivants of one O vacancy (at O109, a vacancy of O) in a stack of amorphous Al₂O₃ on amorphous InGaZn₄O₇, by the passivant"], "model": "The clean cell has 273 atoms and is 11.0 × 11.0 Å in the plane. It repeats 14 Å of amorphous InGaZn₄O₇ and 11 Å of amorphous Al₂O₃, with no vacuum. The periodic stack has 14 Å of amorphous InGaZn₄O₇ and 11 Å of amorphous Al₂O₃, with two abrupt interfaces and no hydrogen. Both glasses were melted and quenched together, with walls to keep their cations from mixing, on the learned potential NEP89, and then annealed on the learned potential PET-MAD, while a restraint kept the layers from polarising along the normal. This one was chosen from 10 that r²SCAN relaxed, by their energies, gaps, built-in fields and odd coordinations. r²SCAN aged it by keeping whichever of 490 local disturbances lowered it, and relaxed its atoms and its period at a fixed area. The disorder of so small a cell leaves a built-in field of about 0.6 V/nm in the amorphous Al₂O₃, in r²SCAN. It is one model of many possible local structures.", "method": "Plane-wave PAW DFT in our DFT code, with waves that fade out about a cutoff of 510 eV and end at 561, the one k-point (¼, ¼, ¼) and 0.01 eV of Gaussian smearing. The meta-GGA r²SCAN and the screened hybrid HSE06 each relaxed all the atoms, at a fixed lattice. The learned potential PET-MAD, which knows no charge, relaxed 52 starts of the bare defect and 48 with the passivant, and proposed their forms. Rough neutral single points, and then the relaxed states' orbitals, suggested which charges could be stable with the Fermi level between about -0.2 and 4.1 eV on HSE06's scale below. No charge past ±4 was tried, nor past ±2 in a cell that differs from the clean one only by an O atom or an added H. r²SCAN relaxed the likeliest forms, and any that were built by rule, with the charge +2, +1 or 0 when bare and +1 or 0 with the passivant. In each charge that the bare defect or the passivated one held, it also relaxed any new form among the lowest two that another learned potential found from those forms and 32 or more distortions. For the bare and the passivated defect that search had two rounds, whose starts and forms are counted together, repeats included. The second had more and other distortions, and handed up to twice as many forms to r²SCAN. In the end, in the model of the images, one Gaussian and its dipole were replaced, unless that gave a lower energy, by three Gaussian charges of either sign, at the defect's centre and 4 Å above and below it, which add up to its own and are fitted to the far atoms' potential. The forms were then ranked again. HSE06 relaxed the lowest of them, and further starts. Each charge's lowest state was then solved again with a free spin and a search for lower electronic states. A charge counts only if it stays at the defect, and its periodic images are removed by this study's own solution of Komsa and Pasquarello's model for layered dielectrics. The single points are only of the charges that HSE06 holds. So small a cell can't show a shallow level. A layer's band edges are calculated apart, in the same functional on a k-mesh, and lined up by the potential at its inner atoms. They are the bulk material's, and lack a thin layer's confinement, though a monolayer's are those of the lone sheet. A crystal's have r²SCAN's shift from spin–orbit coupling, which nothing else has, and a glass's lie in the tails of its bands. No energy has vibrations or temperature.", "known_errors": "Against 10 measured activation energies of H₂'s reaction with dangling bonds and of the H's loss, with zero-point terms, HSE06 was 0.35 eV off on average (16% of their size). That missed our marks, but beat predicting no change between like cases. The others' mean misses were: HISS 0.36 eV (17%), r²SCAN 0.39 eV (18%). At the Si and Ge of a channel, its barriers counted from H₂ in the gas were on average 0.33 eV too low (21%), and its energies to free an H atom 0.48 eV too high (18%). Some of the measured barriers count from H₂ dissolved in the oxide, which could move that first error by 0.1 eV (6%) either way. Those are all in Si, SiGe, SiC or SiO₂, and no other material's, passivant's or step's energy was checked. r²SCAN's anharmonic X–H stretches were on average 2.6% from 12 measured ones, some of them on free surfaces. That failed our check, as it did no better between like cases than predicting no change. Against 10 measured levels of dangling bonds at Si and SiC under SiO₂, HSE06 was 0.58 eV off on average (28% of the gap). That failed our check, as it did no better between like cases than predicting no change. On Si its +1/0 levels were on average 0.31 eV too low (28%), and its 0/−1 levels 0.13 eV too high (12%). On SiC those of a C adatom over a second-layer C, which may not be the measured centre, were 2.01 eV too high (62%). Against 46 measured levels of main-group defects in bulk crystals, placed in the middle of such stacks' channels, HSE06 gave a value for 43, and was 0.13 eV off on average (7% of the gap). That missed our marks, but beat predicting no change between like cases. Against 24 measured levels of transition metals placed likewise, HSE06 was 0.18 eV off on average (13% of the gap). That passed our check. Against 9 measured levels in insulators, which are less surely assigned, HSE06 gave a value for 7, and was 0.54 eV off on average (8% of the insulator's calculated gap), mostly too low. That missed our marks, but beat predicting no change between like cases. Against 36 measured valence offsets at insulators, HSE06 was 0.73 eV off on average (36% of their size), mostly too low. That missed our marks, but beat predicting no change between like cases. HSE06's isotropic hyperfine couplings were a median of 22% from 9 measured ones. That missed our marks, but beat predicting no change between like cases. A 4×4 k-mesh moved r²SCAN's formation energies of seven defects by up to 0.03 eV (about 1%) in a stack on Si that is 12 Å wide, and a Si vacancy's by 0.18 eV (about 5%) in one of 11 Å. The search for forms had one round unless the method says two, and it can miss a lower one, above all in a glass. After one round, a harder search put some charge over 0.1 eV lower in r²SCAN in 18 of 70 random defects, by 0.55 eV on average (19% of those formation energies) and up to 1.3. After two, a third round did so in 8 of 50 others, by 0.47 eV on average (23% of those formation energies) and up to 1.0. A state with fewer than two unpaired electrons had our DFT code's light search for lower electronic states, and its standard one lowered none of 180 such states. In 139 defects, VASP's r²SCAN levels on the same structures differed by 0.02 eV on average (0.8% of the first layer's HSE06 gap). In 73 cases drawn at random, a wider search from another seed found a passivated form over 0.1 eV lower in r²SCAN for 21, by up to 3.44 eV (74% of its binding energy). In 69 cases, VASP's r²SCAN binding energy on the same structures differed by 0.03 eV on average (0.5%).", "notes": ["The lone interstitial: In HSE06's charge 0 it brings the new bonds Al148–F274 and Al164–F274. In HSE06's charge −1 it brings the new bonds Zn48–O87, Al148–F274 and Al164–F274. ", "Bare: In r²SCAN charge +2 lies 2.29 eV lower, by its relaxation alone, once the defect has moved to a site nearby, which isn't counted here.", "Bare: In HSE06's charge +2 the stack has rebonded well beyond the defect, and an atom over 5 Å away has moved by over 1 Å. Its energy and levels include that rearrangement.", "Bare: No vacancy was annealed. An ionic glass can close up around an ionised one, so charge +2 may reach lower forms, which would raise its levels. In two bulk cells of amorphous IGZO, anneals gained 0.5 to 0.9 eV, though much of that may have been the glass's own ageing.", "Bare: The defect may have further levels in its own layer's wider gap, since a charge whose orbital lies in the bands of amorphous InGaZn₄O₇ can't be kept on it here.", "Bare: At a level outside the gap of amorphous InGaZn₄O₇, one of the two charges would in time give its carrier to those bands. It stays at the defect here, since this thin cell's gap is wider or its own atoms hold it.", "With the passivant: Other charges were tried only in r²SCAN, which gave none that HSE06 took up. This cell can't show a shallow level.", "With the passivant: The defect may have further levels in its own layer's wider gap, since a charge whose orbital lies in the bands of amorphous InGaZn₄O₇ can't be kept on it here.", "Bare: In HSE06's charge +2 the atoms that have moved or rebonded reach nearly or right across the cell, so that form may need its own periodic images. "], "conventions": "Edges, levels and orbitals count from each functional's own valence edge of amorphous InGaZn₄O₇, where that layer comes nearest to the bare defect, though a lone interstitial inside that layer counts from the edge at its own place. A built-in field makes that edge vary with depth, which moves any energy that changes the charge. A binding energy is what it takes to remove the passivant, and a reaction energy is negative where passivation gives energy off. An energy at an edge or at mid-gap has the Fermi level there in amorphous InGaZn₄O₇, and each defect in its lowest held charge. Atoms keep their numbers in the clean stack, added ones follow those, and z runs across the layers. Each near atom is at its periodic image nearest the defect, so a bond may cross the cell's edge. An IAO charge is an atom's charge in our DFT code's intrinsic atomic orbitals.", "band_edges_eV": {"HSE06": {"amorphous InGaZn₄O₇": {"valence": 0.0, "conduction": 2.47}, "amorphous Al₂O₃": {"valence": -0.08, "conduction": 5.36}}, "HISS": {"amorphous InGaZn₄O₇": {"valence": 0.0, "conduction": 3.4}, "amorphous Al₂O₃": {"valence": -0.17, "conduction": 6.33}}, "TASK": {"amorphous InGaZn₄O₇": {"valence": 0.0, "conduction": 2.25}, "amorphous Al₂O₃": {"valence": -0.27, "conduction": 5.85}}, "r²SCAN": {"amorphous InGaZn₄O₇": {"valence": 0.0, "conduction": 1.32}, "amorphous Al₂O₃": {"valence": -0.12, "conduction": 4.25}}}, "binding_energy_eV": {"against a free F atom": {"with both in charge +1": {"HSE06": 6.5, "HISS": 6.83, "r²SCAN": 6.73}, "at the valence edge": {"HSE06": 2.84, "HISS": 2.39, "r²SCAN": 4.35}, "at mid-gap": {"HSE06": 4.07, "HISS": 4.08, "r²SCAN": 5.01}, "at the conduction edge": {"HSE06": 5.31, "HISS": 5.78, "r²SCAN": 5.67}}, "against interstitial F, as found at one place 3.7 Å into the amorphous Al₂O₃": {"at the valence edge, where HSE06 gives that the charge 0": {"HSE06": 1.23, "r²SCAN": 2.46}, "at mid-gap, where HSE06 gives that the charge −1": {"HSE06": 2.19, "r²SCAN": 2.46}, "at the conduction edge, where HSE06 gives that the charge −1": {"HSE06": 2.19, "r²SCAN": 2.46}}}, "reaction_energy_at_mid-gap_eV": {"exchanging atoms with F₂ molecules": {"HSE06": -3.3, "HISS": -3.44, "r²SCAN": -4.16}, "from HF, giving off 1/2 H₂": {"HSE06": -0.39, "HISS": -0.39, "r²SCAN": -1.34}}, "effect on the gap of amorphous InGaZn₄O₇": {"bare, it has the charge +2 across the gap, as a fixed charge or an ionised donor; with the passivant, it has the charge +1 across the gap, as a fixed charge or an ionised donor": ["HSE06", "HISS", "r²SCAN"]}, "lowest_held_charges_as_the_Fermi_level_rises_through_that_gap": {"bare": {"HSE06": ["+2"], "HISS": ["+2"], "TASK": ["+2", "0"], "r²SCAN": ["+2"]}, "passivated": {"HSE06": ["+1"], "HISS": ["+1"], "r²SCAN": ["+1"]}}, "charge_transition_levels_eV": {"bare": {"+2/+1, which are never the lowest together in HSE06": {"HSE06": 3.66, "HISS": 4.44, "TASK": 2.16, "r²SCAN": 2.37}, "+2/0": {"HSE06": 2.92, "HISS": 3.57, "TASK": 1.75, "r²SCAN": 1.86}, "+1/0, which are never the lowest together in HSE06": {"HSE06": 2.17, "HISS": 2.71, "TASK": 1.34, "r²SCAN": 1.35}}, "passivated": "No deep level was found."}, "agreement_of_the_functionals": {"spread_of_the_binding_energy_at_mid-gap": "0.94 eV, or 23% of HSE06's binding energy", "all_give_the_reaction_with_the_elements_one_sign": true, "all_give_one_effect_on_the_gap": true}, "bare_at_mid-gap_in_HSE06": [{"charge": "+2", "net_spin_moment_mu_B": 0, "atoms": [{"atom": "Al189", "bonds_angstrom": {"O67": 1.734, "O205": 1.744, "O117": 1.753, "O235": 1.868}, "bond_angles_degrees": [87.4, 106.2, 106.2, 111.5, 119.1, 125.4], "iao_charge": 1.22, "iao_charge_in_the_clean_stack": 1.22}, {"atom": "Al169", "bonds_angstrom": {"O100": 1.771, "O198": 1.835, "O206": 1.884, "O129": 1.912, "O266": 2.133}, "iao_charge": 1.37, "iao_charge_in_the_clean_stack": 1.38}, {"atom": "In20", "bonds_angstrom": {"O226": 2.123, "O135": 2.143, "O240": 2.168, "O113": 2.218, "O120": 2.259}, "iao_charge": 1.24, "iao_charge_in_the_clean_stack": 1.25}, {"atom": "In16", "bonds_angstrom": {"O86": 2.023, "O83": 2.038, "O99": 2.139, "O97": 2.239}, "bond_angles_degrees": [81.7, 91.2, 101.3, 102.8, 116.3, 149.5], "iao_charge": 1.15, "iao_charge_in_the_clean_stack": 1.14}, {"atom": "O271", "bonds_angstrom": {"Zn32": 2.038, "In13": 2.072, "In19": 2.088}, "bond_angles_degrees": [93.2, 116.9, 137.0], "iao_charge": -0.98, "iao_charge_in_the_clean_stack": -0.96}, {"atom": "In19", "bonds_angstrom": {"O271": 2.088, "O97": 2.147, "O69": 2.157, "O212": 2.194, "O120": 2.244}, "iao_charge": 1.14, "iao_charge_in_the_clean_stack": 1.16}, {"atom": "O113", "bonds_angstrom": {"Al152": 1.907, "Zn58": 1.985, "In20": 2.218}, "bond_angles_degrees": [91.0, 102.7, 112.8], "iao_charge": -0.97, "iao_charge_in_the_clean_stack": -0.99}, {"atom": "O139", "bonds_angstrom": {"Zn39": 2.046, "In21": 2.086, "Zn47": 2.124, "In17": 2.171}, "bond_angles_degrees": [85.3, 92.6, 95.9, 102.0, 126.9, 137.5], "iao_charge": -1.04, "iao_charge_in_the_clean_stack": -0.94}], "distances_across_the_defect_angstrom": {"Al189–Al169": 4.57, "Al169–In20": 4.79, "Al189–In20": 4.96}, "new_bonds_angstrom": {"In20–O113": 2.22, "Zn29–O241": 1.97, "Zn39–O139": 2.05, "Zn43–O223": 2.12, "Zn43–O235": 2.17, "O70–Al164": 1.83, "O87–Al164": 1.99, "O127–Al178": 1.96, "O142–Al166": 2.0, "Al169–O206": 1.88, "Al169–O266": 2.13, "Al170–O214": 1.97, "Al189–O235": 1.87}, "broken_bonds_angstrom": {"In16–O271": 2.88, "In19–O113": 2.59, "In20–O139": 2.93, "In21–O67": 3.87, "In22–O96": 2.58, "Zn39–O241": 3.75, "Zn43–O89": 3.23, "Zn43–O117": 3.48, "Zn58–O235": 2.55, "Zn63–O142": 3.37, "Al164–O206": 3.58, "Al170–O235": 2.85, "Al176–O229": 2.47, "Al191–O214": 2.7}, "largest_move_of_a_host_atom_angstrom": {"within 5 Å": 1.49, "beyond": 1.06}, "included_correction_for_periodic_images_eV": 0.44}], "passivated_in_HSE06": [{"charge": "+1", "net_spin_moment_mu_B": 0, "atoms": [{"atom": "F274", "bonds_angstrom": {"Al189": 1.743, "In20": 2.235}, "bond_angles_degrees": [130.4], "iao_charge": -0.53}, {"atom": "Zn60", "bonds_angstrom": {"O93": 1.943, "O110": 1.956, "O79": 1.979, "O253": 2.196}, "bond_angles_degrees": [81.7, 83.2, 110.1, 111.6, 124.2, 125.5], "iao_charge": 1.47, "iao_charge_in_the_clean_stack": 1.47}, {"atom": "O80", "bonds_angstrom": {"Ga7": 1.857, "Zn37": 1.935, "Zn66": 1.951}, "bond_angles_degrees": [111.7, 114.8, 133.0], "iao_charge": -1.16, "iao_charge_in_the_clean_stack": -1.16}], "new_bonds_angstrom": {"In20–F274": 2.24, "Al169–O266": 1.93, "Al189–F274": 1.74}, "broken_bonds_angstrom": {"Zn60–O80": 2.65}, "largest_move_of_a_host_atom_angstrom": {"within 5 Å": 1.03, "beyond": 0.22}, "included_correction_for_periodic_images_eV": 0.11, "near_atoms_angstrom": {"F274": [0.0, 0.0, 0.0], "Al189": [1.68, -0.02, 0.48], "In20": [-1.71, 1.2, 0.78], "O117": [2.19, 1.55, -0.07], "O120": [-1.34, -0.7, 2.22], "O205": [2.33, -1.41, -0.36], "O129": [-1.35, -1.23, -2.13], "Zn44": [-0.5, -2.35, 1.58], "O67": [1.84, -0.11, 2.23], "Al169": [0.09, -0.47, -2.98], "O198": [1.72, 0.25, -2.54], "O135": [-2.5, 1.33, -1.28], "O240": [-0.57, 3.11, 0.22], "O139": [-0.66, 1.9, 2.58], "O82": [-1.13, -3.09, -0.13], "Al152": [-2.9, -0.34, -1.53], "O113": [-3.41, -0.59, 0.22], "Zn66": [1.65, -4.72, 2.9], "Zn37": [4.28, 4.35, 2.68], "O110": [1.15, -4.44, 4.85], "O80": [3.59, -4.87, 2.98], "Ga7": [4.95, -3.61, 3.11], "O79": [2.83, 3.81, 4.98], "Zn60": [2.8, -5.27, 5.48], "O93": [4.29, -4.34, 6.31], "O253": [2.58, 4.93, 7.51]}}], "higher_forms_with_the_passivant": {"charge +1": {"HSE06": [{"eV_higher": 0.1, "net_spin_moment_mu_B": 0, "new_bonds_angstrom": {"Al169–F274": 1.89, "Al189–F274": 1.86}, "broken_bonds_angstrom": {"Zn60–O80": 2.64}}], "r²SCAN": [{"eV_higher": 0.08, "net_spin_moment_mu_B": 0, "new_bonds_angstrom": {"Al169–F274": 1.9, "Al189–F274": 1.86}}, {"eV_higher": 0.4, "net_spin_moment_mu_B": 0, "new_bonds_angstrom": {"In20–F274": 2.36, "O120–Al189": 1.94, "Al169–F274": 1.75, "Al189–F274": 2.06}, "broken_bonds_angstrom": {"In19–O120": 3.55}}, {"eV_higher": 0.63, "net_spin_moment_mu_B": 0, "new_bonds_angstrom": {"In20–F274": 2.2, "O95–Al189": 1.91, "Al169–F274": 1.76}, "broken_bonds_angstrom": {"Zn59–O95": 2.98}}]}}, "charges_tried_and_not_held_with_the_passivant": {"r²SCAN": {"0": "an electron lay in the stack's own empty states, wholly or in part"}}, "run_times": ["r²SCAN relaxation in our DFT code, 37 runs (272 to 274 atoms): 41 to 766 s each on 16 vCPUs (AMD EPYC, Intel Xeon).", "search of the defect's forms with the learned potential PET-MAD, 6 runs (272 to 274 atoms): 197 to 697 s each on 16 vCPUs (AMD EPYC).", "r²SCAN single point with a search for lower states in our DFT code, 6 runs (272 to 274 atoms): 156 to 248 s each on 16 vCPUs (AMD EPYC, Intel Xeon).", "r²SCAN rough single points on the proposed forms in our DFT code, 9 runs (272 to 274 atoms): 75 to 343 s each on 16 vCPUs (AMD EPYC, Intel Xeon).", "relaxations with a learned potential, and not DFT, 10 runs (272 to 274 atoms): 9 to 20 s each on one shared H100.", "HSE06 relaxation in our DFT code, 2 runs (273 to 274 atoms): 357 to 400 s each on 16 vCPUs (AMD EPYC).", "HSE06 single point with a search for lower states in our DFT code (273 atoms): 607 s on 32 vCPUs (AMD EPYC).", "HSE06 relaxation in our DFT code, 5 runs (272 to 274 atoms): 18 to 29 s each on one H200.", "HSE06 relaxation in our DFT code, 3 runs (272 to 274 atoms): 21 to 46 s each on one H100.", "HSE06 single point with a search for lower states in our DFT code, 2 runs (272 to 274 atoms): 42 to 47 s each on one H100.", "HSE06 single point with a search for lower states in our DFT code, 4 runs (272 to 274 atoms): 35 to 48 s each on one H200.", "HISS single point with a search for lower states in our DFT code, 4 runs (272 to 273 atoms): 58 to 74 s each on one H200.", "HISS single point with a search for lower states in our DFT code (273 atoms): 625 s on 32 vCPUs (AMD EPYC).", "TASK single point with a search for lower states in our DFT code, 4 runs (272 to 273 atoms): 135 to 262 s each on 16 vCPUs (AMD EPYC).", "HSE06 relaxation in our DFT code (274 atoms): 2,142 s on 32 vCPUs (AMD EPYC)."]}